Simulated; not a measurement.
{"formula": "PbTe", "space_group": "Fm-3m", "property": "self-trapping of a carrier as a small polaron", "of": {"carrier": "electron"}, "method": {"name": "r²SCAN+rVV10 supercell at one k-point, searched from several distortions in PBEsol, with the carrier's self-interaction avoided by taking its energy from an orbital of the distorted, neutral cell and its forces from a run with a twentieth of it", "program": "VASP 6.6.1, with our DFT code for the permittivities", "known_error": "In 34 cases in oxides and halides, of which only three were free holes, it agreed with measurement on whether a carrier traps itself."}, "notes": ["A starting distortion around a single atom was calculated for Pb, and for no other element.", "The values leave out spin–orbit coupling.", "The remaining notes are on the crystal's structure and ground state.", "The ground state's two gaps alone don't show whether spin–orbit coupling has inverted the bands.", "Without spin–orbit coupling, the gap in r²SCAN+rVV10 of a compound of Pb, Bi or Po can be far wider than the real one, as it is in PbTe and Bi₂Te₃.", "With spin–orbit coupling a gap in r²SCAN+rVV10 is usually too narrow, unless the bands are inverted, so it needn't be nearer the real one than the gap without."], "caution": "The crystal's structure or ground state is in some doubt; see the notes after the results.", "structure": {"cell": {"a": 6.491}, "sites": [["Pb", "4a", 0, 0, 0], ["Te", "4b", 0.5, 0.5, 0.5]], "relaxed_in": "r²SCAN+rVV10", "starting_structure": "a calculated one from the Materials Project"}, "values": {"trapping_energy_eV": 0.0}, "ground_state": {"method": "r²SCAN+rVV10", "program": "our DFT code", "energy_above_hull_meV_per_atom": 0, "magnetic_order": "none"}, "notes_on_the_results": {"notes": ["The supercell has 54 atoms, and its images lie 13.8 Å apart. In that cell, at one mean-value k-point, away from Γ, VASP relaxed two starting distortions with PBEsol, in which none bound the electron, and then the likeliest of them with r²SCAN+rVV10. In r²SCAN+rVV10, at that k-point, the undistorted cell's lowest empty orbital is 68% on Pb and 32% on Te, counting only what lies within spheres about the atoms, which would miss much of it if it is s-like.", "No self-trapped electron was found. From the likeliest starting structure it spread too far to count as localised in both functionals, even when the forces that it exerts on the atoms were artificially increased. So the trapping energy is given as 0. A large polaron, wider than the cell, isn't ruled out.", "The remaining notes are on the crystal's structure and ground state.", "The crystal's relaxation moved far from the starting structure.", "The crystal's relaxation began in space group Pnma with 8 atoms in the primitive cell, and ended within 0.03 Å of the higher symmetry of space group Fm-3m."]}, "run_times": {"this_property": ["Our DFT code, r²SCAN single point, 2 runs (2 atoms): 3 s (8×8×8 k-mesh) and 6 s (5×5×5 k-mesh) on 4 vCPUs (Intel Xeon).", "Our DFT code, r²SCAN single point with band energies, 2 runs (2 atoms, 5×5×5 k-mesh): 3 s (bands at 47 k-points) and 6 s (bands at 13 k-points) on 4 vCPUs (Intel Xeon).", "Our DFT code, r²SCAN DFPT Γ-point phonons, permittivity and Born charges with their ground state (2 atoms, 7×7×7 k-mesh, 11×11×11 k-mesh for the density and further k-points of its own for the field's response): 46 s on 4 vCPUs (AMD EPYC).", "Our DFT code, r²SCAN DFPT Γ-point phonons with their ground state (2 atoms, 11×11×11 k-mesh): 12 s on 4 vCPUs (AMD EPYC)."]}}